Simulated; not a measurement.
{"formula": "AlNbO4", "space_group": "C2/m", "property": "point defect", "of": {"defect": "Al on Nb's site"}, "method": {"name": "r²SCAN supercell at one k-point, searched from several starting structures in PBEsol, relaxed in VASP, given its energies by single points in our DFT code, corrected for its size, and set against HSE06's band edges", "program": "VASP 6.6.1 for the supercells' structures, with our DFT code for their energies, our DFT code for the band edges and the permittivity, and pydefect 0.10.1 for the correction", "known_error": "This sort of defect wasn't checked systematically, but donors' levels deeper than 0.1 eV were 0.4 eV from measured ones on average, and anion vacancies' 0.6 eV; formation energies were 0.5 eV off for Schottky and Frenkel pairs, nearly all in halides, and a like calculation of neutral oxygen vacancies was 0.8 eV off. All those tests but the oxygen vacancies' had VASP's energies for the supercells, and not our DFT code's. The cells weren't relaxed again in our DFT code, which would usually change the energies only slightly. A capture's relaxation and emission peak are more sensitive to that."}, "notes": ["Charges from +2 to −2 were calculated, in a supercell of 96 atoms whose images lie 9.9 Å apart. There, at one mean-value k-point, away from Γ, VASP relaxed 15 defect structures with PBEsol, and then, with r²SCAN, the best at each charge that the defect held. A relaxation stops, often at its first step in the second functional, once it is predicted to gain under 4 meV more in the first or 8 meV in the second, and that gain is counted. One that runs out of steps may have up to 50 meV left. The size correction (after Kumagai and Oba) uses a static permittivity of 9.6 to 15.5 by axis.", "The remaining notes are on the crystal's structure and ground state.", "In a wide-gap oxide of Ti, V, Nb, Ta, Mo or W, the gap in r²SCAN is typically 0 to 15% below the measured edge of absorption, by our tests."], "caution": "Some of these results are doubtful; see the notes after them.", "structure": {"cell": {"a": 12.135, "b": 3.766, "c": 6.482, "beta": 107.77}, "sites": [["Al", "4i", 0.2021, 0, 0.3235], ["Nb", "4i", 0.1047, 0, 0.7369], ["O", "4i", 0.0572, 0, 0.3624], ["O", "4i", 0.1409, 0, 0.0265], ["O", "4i", 0.2631, 0, 0.6418], ["O", "4i", 0.3575, 0, 0.2964]], "relaxed_in": "r²SCAN", "starting_structure": "a calculated one from the Materials Project"}, "values": {"host_band_gap_eV": 5.12, "stable_charges": [2, 1, -1, -2], "transition_levels": [{"charges": "+2/+1", "above_valence_band_eV": 0.14, "below_conduction_band_eV": 4.98}, {"charges": "+1/-1", "above_valence_band_eV": 1.74, "below_conduction_band_eV": 3.38}, {"charges": "-1/-2", "above_valence_band_eV": 2.6, "below_conduction_band_eV": 2.51}], "formation_energy_with_fermi_level_at_valence_band_top_eV": {"+2": 1.71, "+1": 1.85, "0": null, "-1": 5.32, "-2": 7.92}, "formation_energy_with_fermi_level_in_mid_gap_eV": 2.76, "growth_for_these_energies": {"favours_the_defect": "most", "chemical_potentials_from_elements_at_0_K_eV": {"Al": -6.62, "Nb": -7.52}, "in_equilibrium_with": ["O₂ gas at 1000 K and 1 bar", "solid Al₂O₃ from the Materials Project"]}, "opposite_growth": {"chemical_potentials_from_elements_at_0_K_eV": {"Al": -2.58, "Nb": -0.79}, "in_equilibrium_with": ["solid NbO₂ from the Materials Project"], "adds_to_formation_energy_eV": 2.69}, "unpaired_electrons": {"+2": 0, "+1": 1, "-1": 1, "-2": 0}, "capture_of_a_carrier": {"charge_before": -2, "captures": "hole", "zero_phonon_line_eV": 2.6, "relaxation_energy_eV": null, "mean_phonon_energy_meV": null, "huang_rhys_factor": null, "classical_barrier_to_nonradiative_capture_eV": null, "emission_peak_if_radiative_eV": null, "emission_width_at_300_K_eV": null}}, "ground_state": {"method": "r²SCAN", "program": "our DFT code", "energy_above_hull_meV_per_atom": 0, "magnetic_order": "none"}, "notes_on_the_results": {"notes": ["Aligned by the mean electrostatic potential, HSE06's valence-band top lies 0.76 eV below r²SCAN's, and its conduction-band bottom 0.36 eV above r²SCAN's, whose gap is 4.00 eV with the supercell's settings. Unless it is said below, a deep level stays put while those edges move, so its depth changes by that edge's shift.", "The formation energies and levels are from single points in our DFT code with r²SCAN, at the same k-point, on the structures that VASP relaxed: the perfect cell's and the defect's at charges of +2, +1, 0, −1 and −2. The elements' energies are our DFT code's too, as the chemical potentials are. The structures, the spins, the orbitals that decide which states count and the relaxation that follows a capture are VASP's. So are r²SCAN's own gap and band edges above, and the energy by which the perfect crystal traps a carrier, which therefore compares only roughly with the energies here.", "The level (+1/−1) takes more than one electron at once, but a charge between may be stable, so a negative U isn't shown.", "At a charge of −2, it has 4 O at 1.72 to 1.91 Å, where Nb had 4 O at 1.79 to 1.97 Å. At a charge of −1, with one unpaired electron and 81% of the atoms' spin on one O, it has 6 O at 1.82 to 2.11 Å, where Nb had 5 O at 1.79 to 2.19 Å. At a charge of +1, with one unpaired electron and 89% of the atoms' spin on two O, it has 5 O at 1.80 to 1.87 Å, where Nb had 4 O at 1.79 to 1.97 Å, and lies 0.6 Å off the site, and one O atom has moved 1.6 Å off its site. At a charge of +2, it has 5 O at 1.78 to 1.85 Å, where Nb had 4 O at 1.79 to 1.97 Å, and lies 0.6 Å off the site, and one O atom has moved 1.6 Å off its site.", "At a charge of −2 the defect can capture a hole from the valence-band top, which frees 2.60 eV. The energy that the atoms then give to phonons is uncertain, since before they move the captured carrier may lie partly in a band, so it isn't given, and nor is what follows from it. Any error in HSE06's gap passes into these energies. The hole is taken from its band's edge, though by this method it first traps itself in this crystal, by 0.56 eV, which would lower the zero-phonon line by as much.", "That near the valence-band top, and at so high a charge, (+2/+1) may not lie in the gap at all, given the error of the correction for the cell's size.", "O₂ is taken as no richer than at 1000 K and 1 bar, and all else is at 0 K. With the Fermi level near enough to the conduction-band bottom its energy is below zero, so it would form until it had pushed the Fermi level back.", "The level (+2/+1) lies inside r²SCAN's own valence band, and would leave the gap if it moved with that edge to HSE06's. By this method, the last hole at a charge of +2 is bound hardly more deeply, if at all, than one that traps itself in the perfect crystal, which gains 0.56 eV with its self-interaction avoided. So it may belong or pass to the host, and that charge may not be stable. This Al has no valence electron left to give once the defect's charge is −2, so at +2 the further holes are on the host's atoms, some of which may have formed a new bond. Only the nearest neighbours are listed, so longer bonds may be left out. In such a compound of Nb, HSE06's gap may be too wide as well as too narrow, and the levels' depths err with it. The edges' error also passes into the formation energies of charged states, and of those with a shallow or localised carrier.", "With two or more holes, this defect may have a lower structure than the search found, since two O atoms can then bond, and not every pair was tried. So the values that this is likeliest to change aren't given, and the others are for the structures that were found."]}, "run_times": {"this_property": ["Our DFT code, r²SCAN single point, 7 runs: from 6 s (12 atoms, 72 k-points) to 82 s (96 atoms, 1 k-point, spin-polarised) on 4 vCPUs, summing to 5.3 min.", "Our DFT code, HSE06 single point with band energies (12 atoms, 36 k-points, bands at 6 k-points): 28 s on 16 vCPUs (AMD EPYC).", "Our DFT code, r²SCAN single point with band energies (12 atoms, 128 k-points, bands at 4 k-points): 8 s on 4 vCPUs (AMD EPYC).", "Our DFT code, r²SCAN DFPT Γ-point phonons, permittivity and Born charges with their ground state (12 atoms, 72 k-points, further k-points of its own for the field's response): 14 s on 16 vCPUs (AMD EPYC).", "pydefect, finite-size charge corrections, 17 runs: 2 to 3 s each on 4 vCPUs, summing to 36 s.", "Its runs, timed or not, include those on the perfect crystal, and any on an element, but not those behind its hull of competing phases."]}}